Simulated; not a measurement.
{"formula": "PdAg2Au", "space_group": "P4/mmm", "property": "orbital make-up of the electronic states", "method": {"name": "r²SCAN, with Löwdin's projections of the states", "program": "our DFT code", "known_error": "In our tests on 61 crystals, our DFT code and VASP agreed within 0.05 eV on a centre and 1 point on a share nine times in ten, but another choice of orbitals often changes a share by 10 to 60% of itself, and typically moves a centre by 0.1 eV, or by 0.3 for an early metal's d and 0.7 for a metal's p."}, "notes": ["Our DFT code projects the states on free atoms' orbitals, made orthogonal by Löwdin's method, and our own script averages over energy, so counts and shares are approximate.", "A shell's centre is the mean energy of the middle 80% of its filled states, over all its element's atoms, and its marks are the means around their 10% and 90% points. Its count includes its share of the bonds, so a formally empty shell has one too.", "Energies are from the Fermi level, and states are counted down to −12 eV. A shell may have gaps between its marks, so its centre is a mean and needn't be a level. Weight in a distant band can pull a mark far out, and the centre too.", "Densities of states are of both spins, and are converged to about 5%, except beside narrow peaks and in dips. Those at the Fermi level are averaged over about 0.1 eV, so beside a steep edge they take in its tail.", "These states are calculated without spin–orbit coupling, which would split Au 5d."], "caution": "Some of these results are doubtful; see the notes after them.", "values": {"filled_shells": {"Pd 4d": {"electrons_per_atom": 9.5, "centre_eV": -2.03, "lower_mark_eV": -4.7, "upper_mark_eV": -1.1}, "Ag 4d": {"electrons_per_atom": 9.9, "centre_eV": -4.43, "lower_mark_eV": -5.8, "upper_mark_eV": -2.6}, "Au 5d": {"electrons_per_atom": 9.8, "centre_eV": -4.12, "lower_mark_eV": -5.8, "upper_mark_eV": -2.0}}, "states_at_the_fermi_level_per_eV_per_atom": 0.28, "mean_states_per_eV_per_atom_in_ranges_from_the_fermi_level": {"−1.5 to 0 eV": 0.87, "−0.3 to 0 eV": 0.27, "0 to 0.3 eV": 0.31, "0 to 1.5 eV": 0.24}, "shares_at_the_fermi_level_percent": {"Pd 4d": 18, "Ag 4d": 11, "Au 5d": 7, "the rest": 64}, "states_at_the_fermi_level_per_eV_per_atom_of_its_element": {"Pd 4d": 0.2, "Ag 4d": 0.058, "Au 5d": 0.081}}, "structure": {"cell": {"a": 4.048, "c": 4.067}, "sites": [["Pd", "1a", 0, 0, 0], ["Ag", "2e", 0, 0.5, 0.5], ["Au", "1c", 0.5, 0.5, 0]], "relaxed_in": "r²SCAN", "starting_structure": "a calculated one from the Alexandria database"}, "ground_state": {"method": "r²SCAN", "program": "our DFT code", "energy_above_hull_meV_per_atom": 0, "magnetic_order": "none"}, "notes_on_the_results": {"notes": ["Within 1.5 eV of the Fermi level the density of states, per eV and atom and averaged over about 0.1 eV, is highest (2.36) at −1.40 eV. It stays above half of that from −1.88 to −1.07 eV, which reaches beyond those 1.5 eV. Within 1.5 eV of the Fermi level it is lowest (0.17) at +0.70 eV.", "The rest of the states lies in shells that aren't named, such as most elements' outer s, or in no orbital, as between the atoms. At the Fermi level it is so large that the named shells are a poor description. Most metals' empty p shells aren't projected on, so their neighbours' counts and shares take in part of that weight."]}, "run_times": {"this_property": ["Our DFT code, r²SCAN single point with density of states (4 atoms, 9×9×9 k-mesh, 16×16×16 k-mesh for the density of states): 24 s on 4 vCPUs (AMD EPYC)."]}}